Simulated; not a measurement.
{"formula": "Na5PuO5", "space_group": "C2/m", "property": "refractive index and optical absorption", "method": {"name": "r²SCAN by independent particles, moved to HSE06's gap, without excitons, local fields, phonons or spin–orbit coupling", "program": "dft", "known_error": "We have no test on magnets, and in our tests on 54 other crystals with direct gaps over 1.2 eV, it missed the refractive index measured below the gap by 3% on average."}, "notes": ["Spin–orbit coupling, which is left out, splits a partly filled f shell, and may change the gap and this spectrum markedly.", "The onsets share the error of HSE06's gap. We have no test on such magnets, and in our tests on four magnetic dioxides of actinides HSE06 missed the measured gap by 0.3 eV on average.", "The remaining notes are on the crystal's structure and ground state.", "A partly filled 5f shell has several states in r²SCAN, and a calculation can end in one that is up to 0.1 eV per atom above the lowest, with another gap and another ranking of the magnetic orders.", "r²SCAN puts the filled 5f levels of plutonium too high and the empty ones too low, so the real gap may be much wider than r²SCAN's, as it was by 1.5 to 2 eV in our tests of three dioxides.", "With spin–orbit coupling a gap in r²SCAN is usually too narrow, so it needn't be nearer the real one than the gap without.", "r²SCAN can choose the wrong magnetic order, or give one to a crystal that really has none."], "caution": "Some of these results are doubtful; see the notes after them.", "structure": {"cell": {"a": 10.881, "b": 4.585, "c": 6.536, "beta": 108.75}, "sites": [["Na", "2a", 0, 0, 0], ["Na", "4i", 0.301, 0, 0.1709], ["Na", "4i", 0.321, 0, 0.6437], ["Pu", "2c", 0, 0, 0.5], ["O", "2d", 0, 0.5, 0.5], ["O", "4i", 0.1384, 0, 0.3384], ["O", "4i", 0.1501, 0, 0.8044]], "relaxed_in": "r²SCAN", "starting_structure": "a calculated one from the Open Quantum Materials Database"}, "values": {"refractive_index_at_long_wavelengths": 1.76, "electronic_permittivity": 3.11, "refractive_index_at_589_nm": 1.8, "refractive_index_at_589_nm_by_polarisation": {"along b": 1.76, "along a": 1.82, "perpendicular to the ab plane": 1.84}, "birefringence_at_long_wavelengths": 0.075, "birefringence_at_589_nm": 0.081, "abbe_number": 26, "onset_of_direct_absorption_at_1_per_μm_eV": 3.26, "onset_above_band_gap_eV": 0.09, "onset_of_direct_absorption_at_10_per_μm_eV": 5.02, "direct_absorption_at_589_nm_per_μm": 0, "efficiency_of_an_ideal_solar_cell_0.5_μm_thick_by_direct_absorption_percent": 0.9}, "ground_state": {"method": "r²SCAN", "program": "dft", "energy_above_hull_meV_per_atom": 0, "magnetic_order": "antiferromagnetic"}, "notes_on_the_results": {"notes": ["Every transition is moved up by 1.80 eV, which makes the least direct gap 3.19 eV, as in HSE06. The band gap in HSE06 is 3.16 eV, and without phonons nothing is absorbed between the two.", "The transition across r²SCAN's least direct gap is forbidden or nearly so: its Kane energy 2|p|²/m is under 0.01 eV. No transition at that point up to 3.0 eV higher has a mean Kane energy of 1 eV.", "Some polarisation reaches 1 per μm at 3.22 eV, but from 3.37 to 3.69 eV none does, and only at 4.79 eV do they all. The first polarisation lies at 23° from a and the last nearly perpendicular to the ac plane, 60° apart. In between, the strongest absorption falls back to 0.00 per μm, at 3.52 eV.", "Up to 10 eV, the mean ε₂, smoothed by 0.1 eV, has peaks of 1.4 at 5.4 eV, 5.2 at 6.7 eV and 2.9 at 8.6 eV.", "Sunlight (AM1.5G) offers 1.2 mA/cm² above the band gap of 3.16 eV, of which a film 500 nm thick on a mirror, with no reflection at its front, absorbs 0.3. With only the radiative loss of a perfect absorber with that gap, a film's efficiency would be 0.9%. That is as uncertain as the absorption near the edge.", "The shift exceeds the gap that it corrects, so the strength of the absorption near the edge is uncertain. Where that absorption is strong, the index is uncertain too, even at long wavelengths. In a magnet one shift for all transitions is crude, and those within an ion's own shell, which colour many such crystals, are missing. With Pu, spin–orbit coupling could lower the edge by anything from almost nothing to about 1.2 eV, and no value from this spectrum is corrected for that. If p, d or f levels of Pu form a band edge, spin–orbit coupling mixes them, which can brighten a weak or forbidden transition, though not one that parity forbids, and can shrink the spread between polarisations. r²SCAN misplaces the f levels of Pu, so the transitions from or to them are unreliable.", "A weaker band lies below the main absorption, and the onset at 1 per μm may be either's.", "The remaining notes are on the crystal's structure and ground state.", "The ground state's moments on plutonium are the spins alone, without the orbital moments that spin–orbit coupling brings. The real moments on plutonium, and their order, may be quite different, or they may vanish."]}, "run_times": {"this_property": ["HSE06 single point with band energies, 2 runs (22 atoms, 32 k-points, bands at 5 k-points, spin-polarised): 8.0 to 11 min each on 16 vCPUs.", "PBEsol+U single point, 2 runs (22 atoms, 12 k-points, spin-polarised): 15 to 21 s each on 4 vCPUs (Intel Xeon).", "PBEsol+U search for the lowest filling of the orbitals (22 atoms, 12 k-points, spin-polarised, light settings): 47 s on 4 vCPUs (Intel Xeon).", "r²SCAN single point with independent-particle optics, 2 runs (22 atoms, 144 k-points, spin-polarised): 3.8 min (1 k-point for the optics, 53 empty bands) and 21 min (91 empty bands, k·p interpolation between the k-points) on 16 vCPUs (Intel Xeon).", "Together these used 12 vCPU-hours."]}}